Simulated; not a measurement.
{"title": "Selective deposition: Mo(CO)₆ [hexacarbonylmolybdenum] on a layer of the inhibitor Hthd [2,2,6,6-tetramethyl-3,5-heptanedione (enol)] on bare W(110)", "layer": {"each_molecule_binds_by": "Hthd → C₁₁H₁₉O₂* + ½ H₂", "molecules_in_the_full_cell": 2, "molecules_per_nm2": 1.3, "note": "The layer is taken as given here, whether or not it would form and last at a process's temperature."}, "notation": "A star marks what is bound to the surface, and an inhibitor's group is written as its formula in square brackets.", "series": [{"series": "Selective deposition: Mo(CO)₆ [hexacarbonylmolybdenum] on a layer of Hthd [2,2,6,6-tetramethyl-3,5-heptanedione (enol)] on each surface", "what_changes": "the surface"}, {"series": "Selective deposition: each precursor on a layer of Hthd [2,2,6,6-tetramethyl-3,5-heptanedione (enol)] on bare W(110)", "what_changes": "the precursor"}, {"series": "Selective deposition: Mo(CO)₆ [hexacarbonylmolybdenum] on a layer of each inhibitor on bare W(110)", "what_changes": "the inhibitor"}], "method": {"slab": "The slab was cut from the bulk crystal, with 4 atomic layers. The lowest 2 are held at the bulk's places. Its pattern was then repeated in a wider cell. Learned potentials proposed the layer's packing. For this record DFT relaxed all but the 42 held atoms of the slab's 148 (W₈₄C₂₂H₃₈O₄), in a periodic cell of 12.94 by 12.94 Å at 118° (1.48 nm²) that is 27.5 Å high. Those atoms and that height are the full layer's.", "dft": "Plane-wave PAW DFT, with a cutoff of 540 eV (around which the plane waves fade out), a 2×2 mesh of k-points shifted from Γ by 0.5 and 0.5 of a step, Gaussian smearing of 0.2 eV and a dipole correction. Each gas is one molecule in a box, at the same cutoff. Structures were converged on r²SCAN+rVV10's own forces, to 0.05 eV/Å, or at worst 0.1, unless a doubt says otherwise, by our optimiser, in which a learned potential only chooses the next point. Each energy is then a single point with a search for lower electronic states, magnetic ones included. The values in optB88-vdW and rev-vdW-DF2 are such single points on r²SCAN+rVV10's structures, and not those methods' own minima or saddles.", "search": "The structures were proposed by the potential PET-MAD (PET-MAD-S 1.6, learned from r²SCAN without spin), with D3(BJ) added. For binding, the whole precursor was dropped on the layer from up to 32 starts, and the lowest were briefly annealed with the layer. A reaction's own start counts as bound too, unless the potential's way in to it has a hump that would hinder it. A lower start behind such a hump is noted, or listed as a reaction if it binds by over 1.8 eV. Each search's energies count from the lowest, in DFT, of a few forms of the layer alone, among them any lower one that it had itself made. These reactions were searched, unless a note says otherwise: the sort that is fastest on the clean face and up to two others, at the roomiest places that the layer leaves, and the likeliest of a few sorts of attack on the inhibitor. For each, the precursor was lowered into the layer from up to 32 starts, held with its bonds half made, and annealed. The lowest structures were climbed to saddles, or scanned along those bonds. Where the top was low, the precursor was also drawn back out by stages, to look for a higher point on its way in. DFT then converged the best path's top and its products, but didn't follow the path between them. A saddle has a negative curvature in DFT along the reacting bonds, and may have soft unstable motions besides. Where none was reached, the top is a structure that springs held, without the springs' energy, which can lie above or below the true saddle. Where the way in has a top too, the values are for the one whose free energy at 500 K is estimated to be higher, and each rate takes whichever is higher by its own method and temperature. A second learned potential also annealed some of the best structures, and its structure is used where DFT found that clearly lower. A lower pose or path, or another reaction altogether, may exist.", "states": "All of these are r²SCAN+rVV10's, unless a key names another method. An atom's number is its place in the cell, and a bonded neighbour is any atom within about 1.3 times the sum of the covalent radii, which at a saddle can be a mere contact. Energies count from the surface before the step, with any arriving gas far away. The dipole is the whole cell's, and is positive where its positive end is on top. The room above a site is the mean distance to the inhibitors' nearest heavy atom from points 1.5, 3 and 4.5 Å above it, each counted up to 6 Å. Positions are those of the precursor and the atoms that hold it, with the vacuum along +z.", "rates": "Rates are by transition-state theory, from each named method's energies on r²SCAN+rVV10's structures, with a value for each temperature. The spread is the range of the methods' logarithms. rev-vdW-DF2 and optB88-vdW are close kin, so their agreement shows little. Gases are ideal, with their translation, rigid rotation, symmetry number and spin. Estimated vibrations come from a rule of ours, which turns a gas's rigid motions into soft vibrations and is fitted to calculated ones, so their prefactors are only typical ones. On 919 calculated states, most of them outside that fit, it misses the free energy's thermal part by 12% on average (about 13-fold in a rate at 280 °C), and by far more with bulky ligands, so it's shifted to match a like calculated state where there is one. For a bulky precursor that is bonded or reacting on an insulator's layer, that shift instead comes from fits of ours to how tightly its structure is held, made on about 4,000 calculated states. With each face left out in turn, they miss those states' thermal part by 5% on average (about threefold in a rate at 250 °C). They're less sure in the most crowded states, and at a top that is no saddle. On a conductor's layer the same fits are used, and are less sure, since they were made on insulators. They're corrected there by half of their mean miss on the clean face, for that precursor or else for others. Every site is taken to cover 0.2 nm², to match the calculated one, to ignore its neighbours and to trap each molecule that strikes it while it's empty. Desorption follows from that by detailed balance. “At once” marks a constant over kT/h, about 10¹³ s⁻¹, where this theory fails and no spread is given. A reaction's rate is how fast an unreacted site is converted for good, if that were its only reaction. A product can fall back until its by-product leaves, or until a further step uses it up, which is assumed to take a second. Only the time that a site spends unreacted is counted, unless a reaction's note says otherwise, so a rate can exceed that step's. A reaction with no barrier, whose product lies below the bound molecule, is taken straight from the gas, with no wait as that molecule, so its rate is an upper limit. The rate includes the wait for a molecule, so it can't exceed the collisions, and methods that all reach that limit may still differ on the barrier. Tunnelling, other conformers and a weakly bound molecule's free gliding are left out, so the spread isn't the whole error. These are single steps on an ideal face, and not rates of growth."}, "known_errors": ["This method's transition states missed our check against measurements: r²SCAN+rVV10 put 18 of 19, mostly of small molecules on silicon and metals, lower against the gas than experiments do, and was off by 0.38 eV on average (76% of their mean size, or 3.7 decades in a rate at 250 °C), and rev-vdW-DF2 by 0.30 eV (59%). A second check judged r²SCAN+rVV10's mean errors by pass marks that we fixed beforehand. Its measurements are mostly of small molecules, and its desorptions mostly of weakly bound ones, near 200 K. The 55 free-energy barriers to desorption from metals were 22% off, mostly too high, which passes, but is no better than guessing one value for all (rev-vdW-DF2 was 30% off, mostly too low, and misses). Without Au and Ag r²SCAN+rVV10's error is 32%, which would miss. The 31 on bare oxides and graphite were 18% off, which passes (rev-vdW-DF2 was 29% off, and misses). The 20 prefactors of desorption were 1.5 decades off, mostly too high, which only just passes, but is no better than guessing one value for all. The 16 free-energy barriers to a first reaction on metals were 26% off, mostly too low, which misses (rev-vdW-DF2 was 26% off, mostly too low, and misses). The 14 free-energy barriers to a layer's decomposition on metals were 51% off, mostly too high, which misses, and is no better than guessing one value for all (rev-vdW-DF2 was 50% off, and misses). The worst was four times too high, in a perfect layer that left its fragments no free site, and 3 more layers gave no value. The 10 chances that a precursor reacts at a collision were 4.2 decades off, too high in 8, which misses, and is no better than guessing one value for all (rev-vdW-DF2 was 4.0 decades off, too high in 8, and misses). About half of those references are our estimates from the dose that saturates a face, whereas the calculation is for its best site. The 12 chances that H₂ or CH₄ reacts at a collision with a metal were 1.6 decades off, too high in 12, which passes (rev-vdW-DF2 was 1.0 decades off, too high in 10, and passes). The 43 full layers' densities were 27% off, which misses. On metals the outcome was right for 42 of 43 molecules that react on heating, and 18 of 27 that leave whole, which misses. Another 5 of its slowest cases hadn't ended. No rate was checked for a precursor of Mo, Ru or Hf, on a native oxide, or for any precursor on a layer.", "The layer is one packing in a small periodic cell, on an ideal slab, and a missing molecule repeats in every cell. A real layer has a range of gaps, and boundaries and dirt, and can spread aside to make room. A co-reactant can also change it, as by hydrolysing a silane's remaining ligands. So these numbers don't say whether a real film grows. No barrier in a layer has been checked against a measurement.", "Forty cases on layers were searched again, from another seed and with twice the effort. In r²SCAN+rVV10, 76 bound states moved by 0.06 eV on average (5% of the binding), and three were lower by 0.2 to 0.9 eV. 126 reactions' tops moved by 0.15 eV (13% of their mean distance from the gas's level): 12 were lower by 0.2 to 1.3 eV, and 14 higher by 0.2 to 1.0. So the fastest rate at 250 °C moved over a hundredfold on 17 of 75 faces. Both searches share their potentials and their rules for sites, and can miss the same path.", "Outside the rates, energies are electronic ones, extrapolated to no smearing, with no zero-point, thermal or entropy terms and no spin–orbit coupling. They hold for this slab and coverage, and the slab's size wasn't varied for this case.", "These are calculated steps on ideal slabs, and no forecast of whether or where a film grows, even where the methods agree. A rule that we built on such steps called 22 of 50 published cases of selective deposition rightly (44%), where always saying “no selectivity” gets 25."], "on_the_full_layer": {"the_layer_alone": {"room_above_the_roomiest_site_Å": 3.1, "work_function_eV": 3.4, "dipole_e_Å": 1.35}, "binding": {"doubts": ["Some of these results are doubtful; see the notes after them."], "value": {"quantity": "adsorption energy of the whole precursor, which is negative where it binds", "eV": {"r²SCAN+rVV10": -0.53, "optB88-vdW": -0.67, "rev-vdW-DF2": -0.42}, "agreement": "The slab's 3 methods with dispersion agree on the sign, and span 0.25 eV, or 47% of r²SCAN+rVV10's value."}, "held_by": "no bond or hydrogen bond, going by distances", "shortest_distances_Å": {"its O to the face's W": 3.39}, "height_of_its_Mo_above_the_undisturbed_layer's_highest_heavy_atom_Å": 2.0, "bader_charge_of_the_bound_molecule_e": -0.05, "notes": ["optB88-vdW's values are less sure, since the program warned of the bound precursor (density in vacuum).", "rev-vdW-DF2's values are less sure, since the program warned of the bound precursor (density in vacuum)."], "notes_on_the_results": {"doubts": ["The whole precursor binds more strongly once it has entered between the inhibitors, which is listed as a reaction.", "The program warned of the electronic state or energy of the bound precursor (density in vacuum)."]}}, "reactions": [{"sort": "scission of its Mo–CO bond", "equation": "Mo(CO)₆ → Mo(CO)₅* + CO*"}, {"sort": "the whole precursor's entry between the inhibitors, to bind there", "equation": "Mo(CO)₆ → Mo(CO)₆*, between the inhibitors"}], "not_searched": ["No attack on the inhibitor was searched, since none of the usual sorts suits it and this precursor."], "rates": {"celsius": [150, 250, 350], "gas_pressure_Pa": 10, "log10_collisions_with_a_site_per_second": [4.2, 4.2, 4.1], "the_whole_molecule": {"vibrations": "estimated", "entropy_of_adsorption_J_per_mol_K_at_250_C_and_1_bar": -162, "desorption": {"log10_prefactor_per_second_at_250_C": 16.4, "arrhenius_activation_energy_eV_at_250_C": {"r²SCAN+rVV10": 0.42, "optB88-vdW": 0.55}, "log10_rate_constant_per_second": {"r²SCAN+rVV10": [11.4, 12.4, 13.0], "rev-vdW-DF2": [12.7, "at once", "at once"], "optB88-vdW": [9.8, 11.1, 11.9], "spread": [2.9, null, null]}}, "log10_share_of_sites_taken_if_it_did_not_react": {"r²SCAN+rVV10": [-7.2, -8.2, -8.9], "rev-vdW-DF2": [-8.5, -9.3, -9.8], "optB88-vdW": [-5.6, -6.9, -7.8], "spread": [2.9, 2.4, 2.0]}}, "reactions": [{"equation": "Mo(CO)₆ → Mo(CO)₅* + CO*"}, {"equation": "Mo(CO)₆ → Mo(CO)₆*, between the inhibitors"}]}}, "on_the_layer_with_one_molecule_missing": {"the_layer_alone": {"room_above_the_roomiest_site_Å": 4.9, "work_function_eV": 3.95, "dipole_e_Å": 0.89}, "binding": {"doubts": ["Some of these results are doubtful; see the notes after them."], "value": {"quantity": "adsorption energy of the whole precursor, which is negative where it binds", "eV": {"r²SCAN+rVV10": -5.75, "optB88-vdW": -4.77, "rev-vdW-DF2": -5.02}, "agreement": "The slab's 3 methods with dispersion agree on the sign, and span 0.98 eV, or 17% of r²SCAN+rVV10's value."}, "held_by": "bonding of its C to the face's W, bonding of its Mo to the face's W and bonding of its O to the face's W", "shortest_distances_Å": {"its C to the face's W": 2.02}, "height_of_its_Mo_above_the_undisturbed_layer's_highest_heavy_atom_Å": -2.1, "bader_charge_of_the_bound_molecule_e": -3.46, "notes_on_the_results": {"doubts": ["It counts as whole here, but has taken so much charge from the surface that it has all but reacted."]}}, "reactions": [{"sort": "scission of its Mo–CO bond", "equation": "Mo(CO)₆ → Mo(CO)₅* + CO*", "outcome": "No barrier to the change of bonds was calculated, since in the learned potential this path's top lay over 0.4 eV under the gas, and the precursor didn't stay whole at its start.", "values": [{"quantity": "reaction energy with all the products on the surface, from the layer and the gas apart", "eV": {"r²SCAN+rVV10": -5.93, "optB88-vdW": -4.93, "rev-vdW-DF2": -5.18}, "agreement": "The slab's 3 methods with dispersion agree on the sign, and span 1.00 eV, or 17% of r²SCAN+rVV10's value."}], "states": [{"state": "the products on the surface", "energy_eV": -5.93, "lengths_Å": {"Mo117–C122": 3.41, "Mo117–W65": 2.96, "C122–W71": 3.05}, "height_of_its_Mo_above_the_undisturbed_layer's_highest_heavy_atom_Å": -2.2, "bonded_neighbours_Å": {"W65": "C128 2.04, C120 2.61, 10 W at 2.63 to 3.34, Mo117 2.96", "W71": "C128 2.32, 10 W at 2.65 to 3.29, Mo117 2.74", "Mo117": "C124 2.00, C118 2.02, C126 2.03, C120 2.19, C128 2.31, W71 2.74, W70 2.87, W65 2.96, W75 3.36", "C122": "O123 1.24, W75 1.98, W72 2.27, W76 2.46"}, "bader_charges_e": {"W65": 0.36, "W71": 0.3, "Mo117": 1.16, "C122": 0.13}, "work_function_eV": 4.44, "dipole_e_Å": 0.5}], "positions_Å": {"the products on the surface": "W65 2.20 6.48 12.62; W66 -0.63 8.25 12.65; W69 4.86 4.92 12.75; W70 4.69 7.68 12.65; W71 1.81 9.28 12.70; W72 1.70 12.03 12.71; W75 4.34 10.40 12.78; W76 4.26 13.19 12.61; W82 -0.40 5.47 12.73; Mo117 3.00 8.18 14.91; C118 4.46 9.08 15.97; O119 5.22 9.62 16.64; C120 4.19 6.45 14.31; O121 4.65 5.38 14.82; C122 3.37 11.47 14.14; O123 2.63 12.18 14.83; C124 2.54 7.00 16.45; O125 2.28 6.34 17.36; C126 1.70 9.49 15.75; O127 0.95 10.14 16.32; C128 1.02 7.49 13.94; O129 -0.22 7.06 14.37"}}, {"sort": "the reaction of a pose as DFT relaxed it", "equation": "Mo(CO)₆ → its products* (Mo–C parted)", "outcome": "A pose that the learned potential had reached from the gas, with springs keeping the precursor whole, reacted as DFT relaxed it. No barrier before that pose was searched for.", "values": [{"quantity": "reaction energy with all the products on the surface, from the layer and the gas apart", "eV": {"r²SCAN+rVV10": -5.83, "optB88-vdW": -4.85, "rev-vdW-DF2": -5.11}, "agreement": "The slab's 3 methods with dispersion agree on the sign, and span 0.98 eV, or 17% of r²SCAN+rVV10's value."}], "states": [{"state": "the products on the surface", "energy_eV": -5.83, "height_of_its_Mo_above_the_undisturbed_layer's_highest_heavy_atom_Å": -2.2, "bonded_neighbours_Å": {"Mo117": "C126 2.00, C124 2.02, C118 2.04, C128 2.16, C122 2.27, W72 2.80, W75 2.80, W71 2.97, W76 3.35"}, "bader_charges_e": {"Mo117": 1.17}, "work_function_eV": 4.35, "dipole_e_Å": 0.57}]}], "not_searched": ["No further reaction was searched, since in the learned potential the precursor reacts freely with the face itself."], "note_on_the_rates": "The bound precursor hardly leaves at these temperatures, so its metal is taken up however slowly it then reacts.", "rates": {"celsius": [150, 250, 350], "gas_pressure_Pa": 10, "log10_collisions_with_a_site_per_second": [4.2, 4.2, 4.1], "the_whole_molecule": {"vibrations": "estimated", "entropy_of_adsorption_J_per_mol_K_at_250_C_and_1_bar": -226, "desorption": {"log10_prefactor_per_second_at_250_C": 19.7, "arrhenius_activation_energy_eV_at_250_C": {"r²SCAN+rVV10": 5.7, "rev-vdW-DF2": 4.97, "optB88-vdW": 4.72}, "log10_rate_constant_per_second": {"r²SCAN+rVV10": [-48.2, -35.2, -26.4], "rev-vdW-DF2": [-39.5, -28.2, -20.5], "optB88-vdW": [-36.5, -25.8, -18.5], "spread": [11.7, 9.4, 7.9]}}, "log10_share_of_sites_taken_if_it_did_not_react": {"r²SCAN+rVV10": [0.0, 0.0, 0.0], "rev-vdW-DF2": [0.0, 0.0, 0.0], "optB88-vdW": [0.0, 0.0, 0.0], "spread": [0.0, 0.0, 0.0]}}, "reactions": [{"equation": "Mo(CO)₆ → Mo(CO)₅* + CO*", "note": "No barrier was found on the path to its product, so its rate is an upper limit.", "vibrations": "estimated", "log10_chance_that_a_colliding_molecule_reacts_before_it_leaves": {"r²SCAN+rVV10": [0.0, 0.0, 0.0], "rev-vdW-DF2": [0.0, 0.0, 0.0], "optB88-vdW": [0.0, 0.0, 0.0], "spread": [0.0, 0.0, 0.0]}, "log10_rate_per_site_per_second_if_it_were_the_only_reaction": {"r²SCAN+rVV10": [4.2, 4.2, 4.1], "rev-vdW-DF2": [4.2, 4.2, 4.1], "optB88-vdW": [4.2, 4.2, 4.1], "spread": [0.0, 0.0, 0.0]}}, {"equation": "Mo(CO)₆ → its products* (Mo–C parted)", "note": "No barrier was found on the path to its product, so its rate is an upper limit.", "vibrations": "estimated", "log10_rate_per_site_per_second_if_it_were_the_only_reaction": {"r²SCAN+rVV10": [4.2, 4.2, 4.1], "rev-vdW-DF2": [4.2, 4.2, 4.1], "optB88-vdW": [4.2, 4.2, 4.1], "spread": [0.0, 0.0, 0.0]}}]}}, "run_times": ["annealing of the layer with the learned potential PET-MAD and D3(BJ), 2 runs (116 to 148 atoms): 222 to 323 s each on 16 vCPUs (Intel Xeon).", "search for the precursor's poses on the layer with the learned potential PET-MAD and D3(BJ), 2 runs (129 to 161 atoms): 610 to 797 s each on 16 vCPUs (AMD EPYC, Intel Xeon).", "search for the precursor's reaction in the layer with the learned potential PET-MAD and D3(BJ), 2 runs (129 to 161 atoms): 1,910 to 3,366 s each on 16 vCPUs (AMD EPYC, Intel Xeon).", "r²SCAN+rVV10 relaxation of a molecule in the DFT code, with the learned potential PET-MAD choosing the steps (13 atoms): 85 s on 8 vCPUs (AMD EPYC).", "r²SCAN+rVV10 single point of a molecule in the DFT code, with a search for lower electronic states (13 atoms): 46 s on 8 vCPUs (AMD EPYC).", "r²SCAN+rVV10 relaxation, with the learned potential PET-MAD choosing the steps, 9 runs (116 to 161 atoms): 58 to 1,030 s each on 16 vCPUs (AMD EPYC, Intel Xeon).", "anneals by molecular dynamics, and relaxations with a learned potential, and not DFT, 3 runs (129 to 161 atoms): 42 to 126 s each on one shared H100.", "r²SCAN+rVV10 single point, with a search for lower electronic states, 10 runs (116 to 161 atoms): 749 to 3,932 s each on 16 vCPUs (AMD EPYC, Intel Xeon).", "r²SCAN+rVV10 held relaxation, with the learned potential PET-MAD choosing the steps, 3 runs (161 atoms): 329 to 503 s each on 16 vCPUs (AMD EPYC, Intel Xeon).", "rev-vdW-DF2 single point, with a search for lower electronic states, 10 runs (116 to 161 atoms): 457 to 1,800 s each on 16 vCPUs (AMD EPYC, Intel Xeon).", "optB88-vdW single point, with a search for lower electronic states, 10 runs (116 to 161 atoms): 417 to 2,639 s each on 16 vCPUs (AMD EPYC, Intel Xeon).", "rev-vdW-DF2 single point of a molecule in the DFT code, with a search for lower electronic states (13 atoms): 25 s on 8 vCPUs (AMD EPYC).", "optB88-vdW single point of a molecule in the DFT code, with a search for lower electronic states (13 atoms): 25 s on 8 vCPUs (AMD EPYC)."]}